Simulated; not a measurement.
{"formula": "LaZnSi", "space_group": "I-4m2", "property": "orbital make-up of the electronic states", "method": {"name": "r²SCAN, with Löwdin's projections of the states", "program": "our DFT code", "known_error": "In our tests on 61 crystals, our DFT code and VASP agreed within 0.05 eV on a centre and 1 point on a share nine times in ten, but another choice of orbitals often changes a share by 10 to 60% of itself, and typically moves a centre by 0.1 eV, or by 0.3 for an early metal's d and 0.7 for a metal's p."}, "notes": ["Our DFT code projects the states on free atoms' orbitals, made orthogonal by Löwdin's method, and our own script averages over energy, so counts and shares are approximate.", "A shell's centre is the mean energy of the middle 80% of its filled states, over all its element's atoms, and its marks are the means around their 10% and 90% points. Its count includes its share of the bonds, so a formally empty shell has one too.", "In our tests against measurement (in arXiv:1505.05245 and arXiv:2007.11150), r²SCAN put the d states of Zn and Cd 1.6 to 3.2 eV too high.", "Energies are from the Fermi level, and states are counted down to −12 eV, or −17 for La 5d, Zn 3d and Si 3p. A shell may have gaps between its marks, so its centre is a mean and needn't be a level. Weight in a distant band can pull a mark far out, and the centre too.", "Densities of states are of both spins, and are converged to about 5%, except beside narrow peaks and in dips. Those at the Fermi level are averaged over about 0.1 eV, so beside a steep edge they take in its tail.", "The rest of the states lies in shells that aren't named, such as most elements' outer s, or in no orbital, as between the atoms. Most metals' empty p shells aren't projected on, so their neighbours' counts and shares take in part of that weight.", "The d shell of La is wide enough to take in part of the neighbours' states, so its weight in the filled states and at the Fermi level can be too high.", "The f shell of La is empty in the free atom, so its count is mixed in from other states, and its weight in the filled states and at the Fermi level depends much on the projection."], "caution": "The crystal's structure or ground state is in some doubt; see the notes after the results.", "values": {"filled_shells": {"La 5d": {"electrons_per_atom": 2.4, "centre_eV": -1.99, "lower_mark_eV": -6.8, "upper_mark_eV": -0.2}, "La 4f": {"electrons_per_atom": 0.1, "centre_eV": -1.65, "lower_mark_eV": -5.5, "upper_mark_eV": -0.2}, "Zn 3d": {"electrons_per_atom": 9.9, "centre_eV": -7.42, "lower_mark_eV": -7.8, "upper_mark_eV": -7.0}, "Si 3p": {"electrons_per_atom": 3.3, "centre_eV": -2.6, "lower_mark_eV": -6.4, "upper_mark_eV": -0.8}}, "states_at_the_fermi_level_per_eV_per_atom": 0.45, "mean_states_per_eV_per_atom_in_ranges_from_the_fermi_level": {"−1.5 to 0 eV": 0.61, "−0.3 to 0 eV": 0.53, "0 to 0.3 eV": 0.46, "0 to 1.5 eV": 0.4}, "shares_at_the_fermi_level_percent": {"La 5d": 66, "Si 3p": 8, "La 4f": 5, "Zn 3d": 1, "the rest": 21}, "states_at_the_fermi_level_per_eV_per_atom_of_its_element": {"La 5d": 0.89, "La 4f": 0.063, "Zn 3d": 0.014, "Si 3p": 0.1}}, "structure": {"cell": {"a": 4.294, "c": 14.569}, "sites": [["La", "2a", 0, 0, 0], ["La", "2c", 0, 0.5, 0.25], ["Zn", "4e", 0, 0, 0.4154], ["Si", "4f", 0, 0.5, 0.6682]], "relaxed_in": "r²SCAN", "starting_structure": "a calculated one from the Alexandria database"}, "ground_state": {"method": "r²SCAN", "program": "our DFT code", "energy_above_hull_meV_per_atom": 28, "magnetic_order": "ferromagnetic", "kind_of_order_is_decided_in_this_method": false}, "notes_on_the_results": {"notes": ["Within 1.5 eV of the Fermi level the density of states, per eV and atom and averaged over about 0.1 eV, is highest (0.84) at −0.75 eV. It stays above half of that from −1.78 to +0.47 eV, which reaches beyond those 1.5 eV. Within 1.5 eV of the Fermi level it is lowest (0.12) at +0.90 eV.", "The remaining notes are on the crystal's structure and ground state.", "The crystal lies 28 meV per atom above another structure of this formula, one built by analogy with a form of LaZnSn, in space group P6_3/mmc.", "The magnetic order is undecided, since a rougher run with opposed spins, which are slight within the atomic spheres, ended near or below parallel spins and wasn't followed up. DFT often gives a metal weak moments that the real one lacks, so this one's may not be real."]}, "run_times": {"this_property": ["Our DFT code, r²SCAN single point with density of states (6 atoms, 9×9×9 k-mesh, 16×16×16 k-mesh for the density of states, spin-polarised): 61 s on 16 vCPUs (Intel Xeon)."]}}